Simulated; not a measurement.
{"formula": "Sr4BiI5", "space_group": "C2/m", "property": "point defect", "of": {"defect": "Te on Bi's site"}, "method": {"name": "r²SCAN+rVV10 supercell at one k-point, searched from several starting structures in PBEsol, corrected for its size, and set against HSE06's band edges", "program": "VASP 6.6.1, with our DFT code for the band edges and the permittivity, and pydefect 0.10.1 for the correction"}, "notes": ["Charges from +1 to −1 were calculated, in a supercell of 50 atoms whose images lie 12.5 Å apart. There, at one mean-value k-point, away from Γ, VASP relaxed ten defect structures with PBEsol, and then, with r²SCAN+rVV10, the best at each charge that the defect held. A relaxation stops, often at its first step in the second functional, once it is predicted to gain under 4 meV more in the first or 8 meV in the second, and that gain is counted. One that runs out of steps may have up to 50 meV left. The size correction (after Kumagai and Oba) uses a static permittivity of 6.2 to 8.0 by axis.", "Only the nearest neighbours are listed, so longer bonds may be left out.", "The remaining notes are on the crystal's structure and ground state.", "Without spin–orbit coupling, the gap in r²SCAN+rVV10 of a compound of Pb, Bi or Po can be far wider than the real one, as it is in PbTe and Bi₂Te₃.", "With spin–orbit coupling a gap in r²SCAN+rVV10 is usually too narrow, so it needn't be nearer the real one than the gap without."], "caution": "Some of these results are doubtful; see the notes after them.", "values": {"host_band_gap_eV": 1.99, "stable_charges": [1, 0], "transition_levels": [{"charges": "+1/0", "above_valence_band_eV": 1.88, "below_conduction_band_eV": 0.11, "kind": "shallow donor"}], "formation_energy_with_fermi_level_at_valence_band_top_eV": {"+1": -1.44, "0": 0.44}, "formation_energy_with_fermi_level_in_mid_gap_eV": -0.45, "growth_for_these_energies": {"favours_the_defect": "most", "chemical_potentials_from_elements_at_0_K_eV": {"Te": -4.07, "Bi": -3.12}, "in_equilibrium_with": ["the phases into which the crystal would decompose, in its place", "elemental Sr", "solid SrI₂ from the Materials Project", "solid Sr₃BiI₃ from Alexandria", "solid Sr₆Te₅I from Alexandria"]}}, "structure": {"cell": {"a": 20.584, "b": 4.78, "c": 9.294, "beta": 106.03}, "sites": [["Sr", "4i", 0.1651, 0, 0.1063], ["Sr", "4i", 0.4955, 0, 0.7559], ["Bi", "2a", 0, 0, 0], ["I", "2c", 0, 0, 0.5], ["I", "4i", 0.3322, 0, 0.1509], ["I", "4i", 0.3278, 0, 0.6485]], "relaxed_in": "r²SCAN+rVV10", "starting_structure": "a calculated one from the Open Quantum Materials Database"}, "ground_state": {"method": "r²SCAN+rVV10", "program": "our DFT code", "energy_above_hull_meV_per_atom": 7, "magnetic_order": "none"}, "repeats": [{"of": "the study of a defect", "report": ["With r²SCAN+rVV10, our DFT code recomputed the charge states that are stable or nearly so, on VASP's structures, with its own PAW files and elemental energies. The conditions of growth, the permittivity and HSE06's shift of the band edges weren't recomputed. Our DFT code's orbitals weren't examined, so VASP's runs decide which states count, and which of them move with a band edge. VASP's values are in brackets. Counting from the valence-band top, it has (+1/0) shallow, about 0.11 eV from the conduction-band bottom by a hydrogen-like model (shallow, about 0.11 eV from the conduction-band bottom by a hydrogen-like model). The defect's formation energy in mid-gap is −0.41 eV (−0.45 eV). A shallow level comes from our DFT code's own mass, but the search for a deeper state wasn't repeated.", "VASP finds no acceptor level, and the states that our DFT code repeated give none. A shallow level is a hydrogen-like estimate from our DFT code's own mass, and the search for a deeper state wasn't repeated."], "run_times": {"this_calculation": ["Our DFT code, r²SCAN+rVV10 single point, 2 runs (50 atoms, 1 k-point): 51 s and 86 s (charged cell) on 4 vCPUs (Intel Xeon).", "pydefect, finite-size charge corrections: 3 s on 4 vCPUs (Intel Xeon).", "Our DFT code, r²SCAN+rVV10 single point with band energies (10 atoms, 48 k-points, bands at 4 k-points): 32 s on 4 vCPUs (Intel Xeon).", "Our DFT code, r²SCAN+rVV10 single point with band energies (10 atoms, 48 k-points, bands at 26 k-points): 10 s on 16 vCPUs (Intel Xeon).", "Together these used 14 vCPU-minutes."]}}], "notes_on_the_results": {"notes": ["Aligned by the mean electrostatic potential, HSE06's valence-band top lies 0.19 eV below r²SCAN+rVV10's, and its conduction-band bottom 0.18 eV above r²SCAN+rVV10's, whose gap is 1.61 eV with the supercell's settings. These values leave out spin–orbit coupling, which narrows the ground state's gap by 0.28 eV. Unless it is said below, a deep level stays put while those edges move, so its depth changes by that edge's shift.", "The level (+1/0) is shallow: no deeper state of its electron was found by a search that began in PBEsol, and a hydrogen-like model with a calculated band mass of 0.42 free-electron masses binds it by roughly 0.11 eV.", "At a charge of +1, it has 6 Sr at 3.34 Å, where Bi had 6 Sr at 3.28 Å.", "These energies put the crystal 7 meV per atom above its competing phases of other formulas, which is within the functional's error, so it is taken as level with them, which narrows the chemical potentials' range or fixes them.", "At a charge of −1 the extra electrons spread widely from each of the search's usual starting structures that settled in PBEsol, whose conduction band lies too low. So four distorted starting structures were relaxed again at a k-point where that band lies 0.32 eV higher. None gave a settled structure with those electrons localised in the gap. A DX centre isn't ruled out.", "I₂ is taken as no richer than at 1000 K and 1 bar, and all else is at 0 K. With the Fermi level less than 1.44 eV above the valence-band top its energy is below zero, so it would form until it had pushed the Fermi level back."], "on_the_method": {"known_error": "Twenty donors' levels were 0.15 eV from measured ones on average, but the seven deeper than 0.1 eV were 0.4 off and the worst 1.4; formation energies were 0.5 eV off for Schottky and Frenkel pairs, nearly all in halides, and a like calculation of neutral oxygen vacancies was 0.8 eV off."}}, "run_times": {"this_property": ["Our DFT code, r²SCAN single point, 2 runs (10 atoms): 7 s (24 k-points) and 32 s (96 k-points) on 4 vCPUs.", "Our DFT code, r²SCAN single point with band energies (10 atoms, 24 k-points, bands at 74 k-points): 14 s on 16 vCPUs (Intel Xeon).", "Our DFT code, r²SCAN single point with band energies, 2 runs (10 atoms): 13 s (48 k-points, bands at 4 k-points) and 30 s (24 k-points, bands at 37 k-points) on 4 vCPUs (Intel Xeon).", "Our DFT code, HSE06 single point with band energies (10 atoms, 30 k-points, bands at 2 k-points): 2.5 min on 16 vCPUs (Intel Xeon).", "Our DFT code, r²SCAN DFPT Γ-point phonons, permittivity and Born charges with their ground state (10 atoms, 36 k-points, further k-points of its own for the field's response): 2.2 min on 16 vCPUs (Intel Xeon).", "pydefect, finite-size charge corrections, 9 runs: 2 to 4 s each on 4 vCPUs, summing to 20 s.", "Its runs, timed or not, include those on the perfect crystal, and any on an element, but not those behind its hull of competing phases."]}}